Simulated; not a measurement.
{"formula": "Sr4HgSn2", "space_group": "R-3m", "property": "orbital make-up of the electronic states", "method": {"name": "r²SCAN, with Löwdin's projections of the states", "program": "our DFT code", "known_error": "In our tests on 61 crystals, our DFT code and VASP agreed within 0.05 eV on a centre and 1 point on a share nine times in ten, but another choice of orbitals often changes a share by 10 to 60% of itself, and typically moves a centre by 0.1 eV, or by 0.3 for an early metal's d and 0.7 for a metal's p."}, "notes": ["Our DFT code projects the states on free atoms' orbitals, made orthogonal by Löwdin's method, and our own script averages over energy, so counts and shares are approximate.", "A shell's centre is the mean energy of the middle 80% of its filled states, over all its element's atoms, and its marks are the means around their 10% and 90% points. Its count includes its share of the bonds, so a formally empty shell has one too.", "Energies are from the valence-band top, and states are counted down to −17 eV. A shell may have gaps between its marks, so its centre is a mean and needn't be a level. Weight in a distant band can pull a mark far out, and the centre too.", "The shares of the highest filled and the lowest empty state are means over any states that are degenerate with them. Those within 0.3 eV can differ, since a flatter band nearby can outweigh that state.", "The rest of the states lies in shells that aren't named, such as most elements' outer s, or in no orbital, as between the atoms. Most metals' empty p shells aren't projected on, so their neighbours' counts and shares take in part of that weight.", "The empty d shell of Sr is projected on for the shares, and not for the counts.", "The d shell of Sr is wide enough to take in part of the neighbours' states, so its weight in the filled states can be too high.", "These states are calculated without spin–orbit coupling, which would split Hg 5d and Sn 5p."], "caution": "The crystal's structure or ground state is in some doubt; see the notes after the results.", "values": {"filled_shells": {"Hg 5d": {"electrons_per_atom": 10.0, "centre_eV": -7.67, "lower_mark_eV": -7.7, "upper_mark_eV": -7.6}, "Sn 5s": {"electrons_per_atom": 1.7, "centre_eV": -6.65, "lower_mark_eV": -7.2, "upper_mark_eV": -5.5}, "Sn 5p": {"electrons_per_atom": 4.4, "centre_eV": -1.12, "lower_mark_eV": -2.1, "upper_mark_eV": -0.5}}, "shares_within_0.3_eV_of_the_valence_band_top_percent": {"Sn 5p": 52, "Sr 4d": 24, "Sn 5s": 1, "the rest": 23}, "shares_within_0.3_eV_of_the_conduction_band_bottom_percent": {"Sr 4d": 81, "Sn 5p": 3, "Sn 5s": 1, "the rest": 15}, "shares_of_the_highest_filled_state_percent": {"Sn 5p": 60, "Sr 4d": 14, "Sn 5s": 2, "the rest": 24}, "shares_of_the_lowest_empty_state_percent": {"Sr 4d": 80, "Sn 5s": 2, "Sn 5p": 1, "the rest": 18}}, "structure": {"cell": {"a": 5.681, "c": 27.804}, "sites": [["Sr", "6c", 0, 0, 0.1242], ["Sr", "6c", 0, 0, 0.3744], ["Hg", "3a", 0, 0, 0], ["Sn", "6c", 0, 0, 0.2486]], "relaxed_in": "r²SCAN", "starting_structure": "a calculated one from the Alexandria database"}, "ground_state": {"method": "r²SCAN", "program": "our DFT code", "energy_above_hull_meV_per_atom": 6, "magnetic_order": "none"}, "notes_on_the_results": {"notes": ["The remaining notes are on the crystal's structure and ground state.", "In r²SCAN, a gap as narrow as this crystal's is often half the real one, or less."]}, "run_times": {"this_property": ["Our DFT code, r²SCAN single point with density of states, 2 runs (7 atoms, 6×6×6 k-mesh, 12×12×12 k-mesh for the density of states): 12 to 21 s each on 16 vCPUs (AMD EPYC).", "Of these, the runs added for the analysis of the shells (methods run: r²SCAN) used 5.6 vCPU-minutes.", "Of these, the runs added for the analysis of the band edges (methods run: r²SCAN) used 3.2 vCPU-minutes.", "A calculation may also rest on runs that weren't added for it."]}}